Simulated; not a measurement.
{"material": "amorphous SiO₂/largely crystalline HfO₂ with an oxide layer of 75% Zr and 25% La", "family": "dipole layers between amorphous silica and largely crystalline hafnia", "design": {"dopant": "La", "codopant": "Zr", "share": 75}, "added_cations_1e14_per_cm2": {"La": 1.81, "Zr": 5.44}, "method": "Learned potentials made this structure. NEP89 quenched the two films, and PET-MAD relaxed them, and then, with every mass set to 25 u, melted the middle of the stack at 5000 K, held it at 3200 K for 4.5 ps, cooled it to 1400 K in 9 ps and then to 100 K, and relaxed it. r²SCAN at 500 eV (PAW, Γ point, dipole correction) then relaxed it for up to 12 steps, towards 0.12 eV/Å. Atoms tagged 0 stayed where the potentials put them, and those tagged 2 moved as one body. The undoped stacks' and crystalline oxides' values were calculated beforehand in the DFT code, with the same PAW files. A threshold shift is the vacuum step of a blank, which is the same stack with a layer of HfO₂, less this stack's.", "check_against_measurements": "This method missed its check: for six elements, differences between mean shifts were 0.32 V off, where 0.25 was allowed and predicting no change gives 0.44. That supports a large change's direction, and not its size. The other quantities are unchecked. No measured shift was compared for Zr.", "limits": "There is no silicon channel, gate metal or fixed charge, and the layer was put at the interface by hand. The potentials have no explicit long-range electrostatics. PET-MAD's energies favour large dipoles more than r²SCAN's do, so it probably exaggerates differences between layers. The slab's free faces can set its gap. The melt's height is fixed by an assumed volume for each oxide, which the added thickness mostly repeats.", "note": "This is one small glass. Its step scatters from glass to glass by 0.6 to 1.2 V, depending on the layer, so only the mean of many is a prediction. A state's shares are as the DFT code divides it among the atoms, and another division would give other shares.", "zero_of_the_shifts": "The blank only adds HfO₂ to HfO₂, which should shift nothing, yet its vacuum step lies 0.26 ± 0.05 V from that of the stack with no layer, for an unknown cause. So the zero of these shifts is unsure by about that much, and those from the blank were mostly more negative than the measured ones. This layer's mean shift is negative from the blank and positive from the stack with no layer, so the calculation doesn't show which way it moves a threshold.", "threshold_shift_of_all_cells_V": {"mean": -0.254, "standard_error": 0.067, "cells": 128, "mean_from_the_stack_with_no_layer": 0.01}, "r2SCAN": {"vacuum_step_hafnia_less_silica_eV": 0.747, "slab_gap_eV": 3.436, "highest_filled_state_shares": {"O": 0.93, "Si": 0.0, "Hf": 0.06, "Zr": 0.0, "La": 0.0}, "lowest_empty_state_shares": {"O": 0.53, "Si": 0.15, "Hf": 0.0, "Zr": 0.01, "La": 0.3}, "threshold_shift_V": -1.201, "largest_force_left_eV_per_angstrom": 0.07, "dopants": {"La": {"effective_coordination_number": 4.16, "oxygen_bond_angstrom": 2.356, "share_of_its_oxygens_on_Si": 0.56, "share_of_its_oxygens_on_Hf": 0.44}, "Zr": {"effective_coordination_number": 4.53, "oxygen_bond_angstrom": 2.03, "share_of_its_oxygens_on_Si": 0.41, "share_of_its_oxygens_on_Hf": 0.45}}, "Si_O_Si_bridges": 39, "oxygens_on_one_Si": 19, "O_O_bonds": 0}, "structure_from_the_learned_potentials": {"cell_angstrom": [10.5, 10.5, 30.0], "elements": "O O Si Si Si O O O Si O O Si O O Si O Si O Si Si O O O O O Si O Si O O O O Si O Si Si O O Si O O O O Si O O O O O O Si O O Si O O O O O O Si O Si O Si Si O O O Si Si O O O O O O O Hf O O Hf O Hf O Hf Hf O Hf O Hf Hf O O Hf O O O Hf O O O O O O Hf O O Hf O O Hf O O Hf O Hf O Hf O Hf Hf Hf O Hf O Hf O O O Hf O O O O O O O O O Hf O O Hf O Zr La O Zr Zr O O O O O Zr O O O O La O Zr O Zr O O", "tags": "11100011100110011011101000011110000000100010011110101111001111101011100022111121112122111221121122212221122111211111211112212211121212112211111211111111111111111111111", "positions_angstrom": [[9.803, 0.166, 11.339], [8.332, 3.618, 15.32], [9.067, 4.95, 12.287], [5.177, 0.056, 7.115], [10.236, 8.836, 7.5], [8.065, 0.122, 8.814], [4.8, 1.67, 12.785], [10.344, 5.62, 11.592], [4.975, 1.975, 11.222], [1.141, 4.42, 7.894], [4.697, 5.555, 5.934], [4.525, 1.885, 14.414], [7.101, 7.321, 15.602], [2.021, 5.082, 5.529], [1.091, 3.98, 6.328], [9.529, 3.408, 12.568], [6.217, 9.975, 17.746], [6.965, 6.523, 7.077], [0.212, 9.565, 10.579], [4.808, 4.717, 9.748], [1.133, 6.43, 9.576], [5.476, 10.496, 8.678], [7.967, 6.779, 9.47], [4.266, 1.364, 6.715], [8.49, 2.088, 7.085], [3.159, 6.142, 6.06], [2.283, 10.496, 5.744], [6.673, 0.032, 9.74], [1.089, 2.169, 10.334], [1.714, 9.87, 13.171], [5.505, 6.028, 10.392], [9.384, 10.019, 6.705], [2.674, 8.983, 6.258], [4.204, 9.258, 6.835], [2.622, 1.268, 6.728], [8.585, 3.684, 6.741], [8.774, 4.814, 7.921], [2.877, 6.382, 7.647], [2.198, 1.08, 9.912], [6.706, 0.15, 6.508], [2.934, 7.616, 5.376], [1.292, 8.655, 7.089], [1.365, 10.169, 15.951], [8.154, 0.487, 7.236], [1.854, 2.555, 6.149], [1.76, 10.089, 10.426], [3.201, 4.738, 9.609], [6.44, 1.37, 10.658], [5.392, 5.235, 14.489], [9.471, 7.399, 7.308], [7.232, 7.283, 17.36], [7.084, 4.106, 6.15], [6.751, 9.296, 10.724], [0.883, 6.76, 11.146], [5.132, 3.526, 10.785], [4.831, 8.662, 12.414], [10.009, 3.853, 5.895], [5.543, 4.683, 8.298], [3.826, 0.501, 15.056], [7.101, 7.176, 12.011], [7.073, 6.241, 10.718], [8.579, 8.271, 17.276], [2.912, 0.079, 16.358], [2.164, 1.002, 8.287], [6.423, 8.652, 12.2], [2.068, 5.464, 8.71], [2.293, 6.869, 11.897], [3.708, 1.364, 10.431], [7.501, 5.593, 17.269], [8.352, 6.4, 7.94], [6.032, 5.204, 6.824], [10.206, 9.215, 9.081], [9.375, 3.295, 22.98], [1.869, 10.156, 22.361], [10.159, 1.75, 20.943], [0.645, 2.149, 14.977], [10.122, 5.105, 20.96], [5.256, 9.144, 20.106], [3.311, 8.556, 22.809], [7.592, 1.199, 20.861], [8.782, 5.58, 13.745], [7.685, 1.84, 16.036], [9.953, 8.639, 24.624], [5.963, 3.509, 21.868], [1.899, 1.561, 24.286], [3.08, 1.519, 22.623], [8.105, 9.142, 15.156], [5.014, 5.623, 21.764], [8.647, 5.13, 19.217], [4.128, 3.338, 22.775], [8.686, 1.376, 22.775], [0.8, 0.016, 20.623], [0.149, 8.583, 20.569], [6.81, 4.712, 23.52], [6.052, 10.43, 21.636], [7.216, 2.283, 17.912], [9.766, 6.989, 22.738], [7.212, 7.702, 24.551], [5.937, 6.576, 23.599], [4.496, 3.52, 19.126], [9.88, 10.13, 22.484], [1.504, 3.511, 22.486], [1.98, 8.607, 24.439], [6.797, 2.205, 22.975], [2.653, 1.434, 17.25], [0.626, 6.882, 24.199], [1.723, 6.771, 22.501], [2.228, 1.794, 20.772], [5.976, 7.269, 20.649], [1.861, 3.31, 18.762], [1.892, 4.986, 24.509], [3.657, 1.698, 19.186], [9.699, 3.404, 18.976], [5.937, 2.189, 15.096], [8.569, 1.495, 19.135], [2.45, 10.247, 19.416], [8.719, 5.199, 22.74], [9.918, 6.698, 19.056], [0.785, 3.427, 20.512], [7.831, 4.864, 11.223], [1.07, 6.837, 20.446], [3.023, 5.132, 22.8], [0.511, 3.344, 24.18], [2.34, 5.086, 20.608], [8.382, 8.499, 23.146], [9.895, 1.379, 24.467], [3.63, 8.636, 18.994], [7.526, 4.453, 20.757], [7.732, 8.876, 21.022], [7.379, 10.292, 23.143], [3.399, 5.113, 18.776], [9.916, 5.17, 24.52], [8.791, 0.568, 14.705], [5.396, 8.347, 22.362], [7.411, 6.752, 22.129], [2.898, 8.069, 20.883], [3.941, 6.722, 23.861], [4.307, 10.48, 23.047], [4.867, 0.288, 18.14], [4.838, 1.517, 20.939], [8.903, 8.655, 19.389], [0.24, 4.33, 16.519], [4.619, 6.638, 19.217], [0.687, 10.229, 24.073], [2.93, 7.334, 14.688], [0.282, 0.111, 14.351], [9.432, 2.194, 10.587], [7.397, 7.028, 19.149], [2.973, 8.373, 13.017], [10.391, 3.971, 14.587], [7.471, 10.178, 18.744], [9.549, 1.519, 17.136], [0.127, 8.164, 11.367], [3.212, 9.089, 16.991], [5.91, 8.348, 17.598], [3.373, 5.102, 14.858], [1.43, 5.108, 14.201], [6.826, 10.366, 16.275], [2.081, 7.097, 18.641], [9.936, 10.415, 19.105], [1.306, 7.628, 16.36], [3.135, 5.315, 16.785], [0.714, 2.538, 17.145], [7.196, 9.289, 13.424], [7.197, 5.315, 15.134], [10.042, 8.727, 14.831], [3.504, 3.121, 14.584]]}, "structure_after_r2SCAN": {"cell_angstrom": [10.5, 10.5, 30.0], "elements": "O O Si Si Si O O O Si O O Si O O Si O Si O Si Si O O O O O Si O Si O O O O Si O Si Si O O Si O O O O Si O O O O O O Si O O Si O O O O O O Si O Si O Si Si O O O Si Si O O O O O O O Hf O O Hf O Hf O Hf Hf O Hf O Hf Hf O O Hf O O O Hf O O O O O O Hf O O Hf O O Hf O O Hf O Hf O Hf O Hf Hf Hf O Hf O Hf O O O Hf O O O O O O O O O Hf O O Hf O Zr La O Zr Zr O O O O O Zr O O O O La O Zr O Zr O O", "tags": "11100011100110011011101000011110000000100010011110101111001111101011100022111121112122111221121122212221122111211111211112212211121212112211111211111111111111111111111", "positions_angstrom": [[9.796, 0.139, 11.314], [8.751, 3.67, 15.382], [9.261, 4.998, 12.362], [5.177, 0.056, 7.115], [10.236, 8.836, 7.5], [8.065, 0.122, 8.814], [4.944, 1.73, 12.832], [10.561, 5.618, 11.67], [4.997, 1.969, 11.253], [1.141, 4.42, 7.894], [4.697, 5.555, 5.934], [4.91, 1.904, 14.499], [7.559, 7.356, 15.704], [2.021, 5.082, 5.529], [1.091, 3.98, 6.328], [9.711, 3.456, 12.666], [6.737, 10.015, 17.828], [6.965, 6.523, 7.077], [0.223, 9.558, 10.573], [4.839, 4.723, 9.766], [1.161, 6.45, 9.576], [5.476, 10.496, 8.678], [8.003, 6.761, 9.475], [4.266, 1.364, 6.715], [8.49, 2.088, 7.085], [3.159, 6.142, 6.06], [2.283, 10.496, 5.744], [6.684, 0.024, 9.743], [1.088, 2.182, 10.317], [1.993, 9.932, 13.186], [5.614, 5.97, 10.45], [9.384, 10.019, 6.705], [2.674, 8.983, 6.258], [4.204, 9.258, 6.835], [2.622, 1.268, 6.728], [8.585, 3.684, 6.741], [8.774, 4.814, 7.921], [2.877, 6.382, 7.647], [2.198, 1.09, 9.924], [6.706, 0.15, 6.508], [2.934, 7.616, 5.376], [1.292, 8.655, 7.089], [1.813, 10.173, 16.072], [8.154, 0.487, 7.236], [1.854, 2.555, 6.149], [1.757, 10.099, 10.413], [3.23, 4.778, 9.614], [6.44, 1.36, 10.646], [5.761, 5.295, 14.631], [9.471, 7.399, 7.308], [7.76, 7.336, 17.458], [7.084, 4.106, 6.15], [6.825, 9.306, 10.742], [1.007, 6.808, 11.158], [5.143, 3.504, 10.766], [5.064, 8.7, 12.564], [10.009, 3.853, 5.895], [5.543, 4.683, 8.298], [4.243, 0.528, 15.164], [7.237, 7.181, 12.026], [7.184, 6.211, 10.767], [9.106, 8.314, 17.345], [3.35, 0.122, 16.479], [2.164, 1.002, 8.287], [6.64, 8.68, 12.259], [2.068, 5.464, 8.71], [2.441, 7.003, 11.837], [3.701, 1.35, 10.502], [8.011, 5.649, 17.373], [8.352, 6.4, 7.94], [6.032, 5.204, 6.824], [10.206, 9.215, 9.081], [9.94, 3.376, 23.06], [2.434, 10.236, 22.441], [10.704, 1.843, 21.034], [1.081, 2.191, 15.022], [10.653, 5.192, 21.028], [5.822, 9.204, 20.179], [3.877, 8.637, 22.89], [8.128, 1.279, 20.927], [9.02, 5.692, 13.786], [8.13, 1.872, 16.056], [10.519, 8.72, 24.704], [6.546, 3.598, 22.007], [2.465, 1.642, 24.366], [3.646, 1.6, 22.703], [8.494, 9.158, 15.148], [5.574, 5.701, 21.856], [9.188, 5.219, 19.316], [4.694, 3.418, 22.856], [9.252, 1.457, 22.855], [1.337, 0.105, 20.713], [0.7, 8.669, 20.631], [7.376, 4.793, 23.6], [6.61, 10.494, 21.721], [7.674, 2.29, 17.935], [10.331, 7.07, 22.819], [7.778, 7.783, 24.631], [6.502, 6.657, 23.679], [4.969, 3.569, 19.106], [10.445, 10.212, 22.565], [2.07, 3.592, 22.566], [2.546, 8.688, 24.52], [7.371, 2.277, 23.08], [3.079, 1.469, 17.379], [1.192, 6.963, 24.28], [2.288, 6.852, 22.581], [2.772, 1.899, 20.83], [6.505, 7.323, 20.732], [2.3, 3.48, 18.812], [2.458, 5.067, 24.589], [4.215, 1.732, 19.269], [10.197, 3.472, 19.012], [6.405, 2.155, 15.019], [9.057, 1.57, 19.176], [3.009, 10.297, 19.542], [9.285, 5.28, 22.821], [10.482, 6.776, 19.108], [1.318, 3.508, 20.604], [8.017, 4.879, 11.288], [1.613, 6.919, 20.557], [3.589, 5.213, 22.88], [1.077, 3.425, 24.26], [2.887, 5.167, 20.688], [8.948, 8.58, 23.226], [10.461, 1.46, 24.548], [4.184, 8.691, 19.088], [8.078, 4.517, 20.842], [8.303, 8.961, 21.098], [7.945, 10.373, 23.224], [3.884, 5.174, 18.842], [10.481, 5.251, 24.601], [9.2, 0.59, 14.719], [5.962, 8.428, 22.442], [7.971, 6.834, 22.205], [3.476, 8.126, 20.976], [4.507, 6.803, 23.941], [4.873, 10.561, 23.128], [5.382, 0.32, 18.215], [5.376, 1.572, 21.007], [9.447, 8.738, 19.466], [0.706, 4.447, 16.466], [5.151, 6.673, 19.295], [1.253, 10.31, 24.154], [3.13, 7.32, 14.724], [0.696, 0.15, 14.512], [9.43, 2.192, 10.756], [7.949, 7.094, 19.245], [3.182, 8.384, 13.074], [10.844, 3.976, 14.562], [8.005, 10.235, 18.801], [10.031, 1.601, 17.156], [0.169, 8.166, 11.375], [3.694, 9.139, 17.098], [6.435, 8.39, 17.704], [3.75, 5.129, 14.951], [1.927, 4.937, 14.021], [7.303, 10.386, 16.334], [2.606, 7.182, 18.751], [10.465, 10.518, 19.187], [1.71, 7.685, 16.584], [3.481, 5.43, 16.863], [1.162, 2.69, 17.231], [7.53, 9.291, 13.422], [7.584, 5.338, 15.264], [10.436, 8.764, 14.926], [3.944, 3.144, 14.834]]}, "run_times": ["melt and quench of 2 cells with the learned potential PET-MAD, 64 runs (167 atoms): 2,457 to 5,868 s each on 4 vCPUs (AMD EPYC, Intel Xeon).", "r²SCAN relaxation, 128 runs (167 atoms): 83 to 925 s each on 16 vCPUs (AMD EPYC, Intel Xeon).", "HSE06 single point, 4 runs (167 atoms): 431 to 597 s each on 16 vCPUs (AMD EPYC)."]}